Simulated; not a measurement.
{"material": "amorphous Zn₆₄In₂₂Zr₁₄ oxide", "family": "amorphous oxide semiconductors", "design": {"base": "Zn", "second": "Zr", "second_percent": 14, "third": "In", "third_percent": 22, "fourth": null, "fourth_percent": 0}, "nominal_atomic_percent": {"In": 9.78, "O": 55.56, "Zn": 28.44, "Zr": 6.22}, "method": "One cell of this glass, which learned potentials quenched from the melt and DFT then relaxed. One cell's values scatter about the glass's. Springs kept the hot anions from pairing. So fast a quench leaves more disorder than a real glass has, and the composition may really crystallise or unmix. VASP then calculated the cells in r²SCAN+rVV10 at one k-point, without spin. A cell counts as relaxed if no force is over 0.15 eV/Å. A learned potential proposes how the ions follow a strain or a field, and directions in which it slides are pinned. That can leave one cell's modulus a fifth too high. The moduli are Voigt's averages, an upper bound. Neighbours are counted within 1.32 times the cation's usual distance to its three nearest anions, and their means are over the cations. The mean bond length averages each kind of bond's median. The formation energy is from the elements' crystals and molecules, whose runs had their own cutoff and k-meshes, with no correction. The electrons' responses are plain r²SCAN's. ε∞ is from our DFT code, by perturbation theory on a 3×3×3 mesh, with the cells as VASP had relaxed them. The ions' part of κ is VASP's, with Born charges from a finite field at one k-point. The spectrum is VASP's, of independent electrons on a 3×3×3 mesh, with the empty bands raised by HSE06's shift. Tauc's line is fitted where α is 30,000 to 200,000 per cm, and no gap is given where it ends well below the cells' lowest transitions. The index is at 633 nm, from our DFT code's ε∞, with that spectrum's dispersion.", "check_against_measurements": {"summary": "Against measurements on dense films and bulk glasses of oxides and oxynitrides, this method's mean error, and its root-mean-square error in a change, were: density 1% low and 5% (45 cases); Young's modulus 18% low and 21% (29 cases); index 1% high and 3% (34 cases); dielectric constant κ 3% low and 37% (76 cases); Tauc gap 13% low and 23% (31 cases, and 1 with no value). Over amorphous materials of all sorts, they were 1% high and 2% for 50 bond lengths, and 1% high and 13% for 53 coordination numbers. No formation energy or thermal conductivity was compared. Those cases had ε∞ from VASP's finite field at one k-point, so the index and κ with our DFT code's ε∞ haven't been compared with measurements.", "properties": {"density": {"bar": "met", "least_change_taken_as_resolved": "12%"}, "Young's modulus": {"bar": "missed, with an error in a change of 21% (23% among films), against a bar of 11% and 64% for predicting no change", "least_change_taken_as_resolved": "26%"}, "refractive index": {"bar": "missed, with an error in a change of 4.1% among films, against a bar of 3.5% and 19% for predicting no change", "least_change_taken_as_resolved": "7%"}, "dielectric constant κ": {"bar": "missed, with an error in a change of 37% (45% among films), against a bar of 15% and 90% for predicting no change", "least_change_taken_as_resolved": "57%"}, "mean bond length": {"bar": "missed, with an error in a change of 2.7% among films, against a bar of 2% and 22% for predicting no change", "least_change_taken_as_resolved": "4%"}, "mean coordination number": {"bar": "missed, with an error in a change of 13% (15% among films), against a bar of 10% and 69% for predicting no change", "least_change_taken_as_resolved": "17%"}}}, "atoms_in_the_cell": {"In": 10, "O": 56, "Zn": 29, "Zr": 6}, "density_g_per_cm3": 5.893, "youngs_modulus_gpa": 102.18, "mean_coordination": 4.889, "mean_bond_length_angstrom": 2.065, "formation_energy_ev_per_atom": -1.946, "static_dielectric_constant": 15.936, "refractive_index": 2.137, "bulk_modulus_gpa": 108.805, "shear_modulus_gpa": 38.028, "electronic_dielectric_constant": 4.348, "hse06_gap_between_levels_at_gamma_ev": 2.602, "failures": [], "structure_from_the_learned_potential": {"cubic_cell_side_angstrom": 10.825, "positions_angstrom": {"In": [[8.954, 0.191, 1.757], [10.557, 2.082, 4.443], [7.342, 0.721, 9.552], [4.617, 0.41, 6.806], [8.929, 6.972, 2.379], [1.487, 7.67, 3.067], [3.605, 1.985, 9.605], [5.754, 4.0, 9.235], [0.296, 7.254, 10.452], [5.361, 1.656, 3.676]], "O": [[3.642, 9.895, 5.423], [7.311, 7.561, 1.128], [1.468, 1.33, 3.515], [8.77, 1.952, 0.318], [0.939, 9.471, 4.186], [5.178, 2.537, 7.703], [2.029, 8.332, 9.466], [0.272, 0.787, 9.088], [2.298, 3.075, 8.234], [1.641, 5.685, 10.198], [3.07, 1.604, 6.041], [2.335, 6.956, 5.004], [8.969, 9.117, 2.874], [0.235, 1.01, 6.188], [4.323, 6.928, 10.653], [1.617, 6.051, 7.567], [4.159, 7.945, 7.73], [8.885, 9.788, 6.038], [8.55, 10.001, 8.764], [3.924, 3.909, 10.567], [6.67, 3.076, 2.775], [0.048, 0.533, 1.135], [0.053, 6.889, 1.678], [7.811, 6.077, 3.924], [10.267, 3.752, 9.404], [10.504, 4.133, 4.14], [2.107, 1.32, 0.065], [5.237, 6.219, 5.155], [3.068, 0.215, 8.447], [4.783, 3.395, 4.854], [6.567, 9.048, 4.246], [5.666, 1.75, 10.32], [7.496, 10.22, 0.495], [2.167, 5.58, 2.582], [10.459, 6.952, 4.462], [4.403, 5.166, 7.944], [7.232, 7.359, 6.975], [0.975, 3.428, 1.147], [3.754, 8.007, 2.886], [5.152, 5.344, 2.46], [5.549, 10.66, 2.584], [4.001, 9.974, 10.782], [7.601, 4.761, 8.578], [9.139, 4.918, 1.439], [8.282, 1.792, 7.838], [6.639, 4.553, 0.245], [1.832, 9.177, 1.373], [2.002, 4.151, 5.495], [8.882, 1.088, 3.655], [6.223, 0.904, 5.423], [4.129, 2.087, 2.04], [9.188, 6.902, 9.628], [10.491, 9.197, 10.524], [9.862, 5.169, 6.813], [5.947, 10.294, 8.113], [7.481, 3.871, 5.572]], "Zn": [[2.231, 2.16, 1.948], [5.864, 6.327, 0.887], [7.466, 9.254, 7.358], [7.982, 3.361, 1.422], [4.375, 9.477, 9.001], [8.565, 8.78, 10.319], [3.697, 8.409, 1.016], [1.55, 1.334, 7.601], [4.68, 9.369, 3.853], [1.013, 10.488, 2.549], [5.489, 6.518, 7.098], [3.771, 6.157, 3.633], [8.626, 6.338, 7.834], [6.893, 9.154, 2.201], [4.948, 0.521, 0.905], [9.959, 8.885, 4.692], [6.89, 2.366, 6.573], [7.748, 10.625, 4.695], [8.524, 5.192, 10.392], [8.995, 4.951, 5.026], [3.217, 8.161, 6.083], [9.671, 0.271, 7.489], [1.034, 4.519, 8.675], [1.954, 0.172, 5.098], [9.028, 3.581, 7.894], [0.183, 4.835, 2.298], [6.946, 7.422, 5.024], [5.128, 3.646, 1.351], [2.568, 4.818, 0.863]], "Zr": [[1.456, 10.156, 10.364], [6.229, 4.648, 4.135], [0.831, 5.704, 5.7], [3.549, 3.539, 6.494], [10.812, 2.177, 10.618], [3.126, 6.627, 9.036]]}}, "structure_relaxed_by_dft": {"cubic_cell_side_angstrom": 10.813, "positions_angstrom": {"In": [[8.937, 0.21, 1.768], [10.563, 2.117, 4.458], [7.331, 0.721, 9.554], [4.603, 0.421, 6.821], [8.92, 6.958, 2.372], [1.501, 7.655, 3.059], [3.594, 1.995, 9.59], [5.779, 3.981, 9.228], [0.319, 7.269, 10.463], [5.282, 1.68, 3.704]], "O": [[3.644, 9.878, 5.438], [7.323, 7.584, 1.107], [1.451, 1.318, 3.513], [8.752, 1.955, 0.32], [0.962, 9.438, 4.188], [5.131, 2.532, 7.706], [2.071, 8.324, 9.423], [0.255, 0.799, 9.067], [2.273, 3.078, 8.243], [1.641, 5.693, 10.173], [3.079, 1.617, 6.041], [2.338, 6.901, 4.992], [8.999, 9.108, 2.852], [0.221, 1.01, 6.178], [4.361, 6.931, 10.615], [1.715, 5.94, 7.503], [4.175, 7.911, 7.712], [8.871, 9.78, 6.035], [8.525, 9.986, 8.775], [3.922, 3.925, 10.538], [6.642, 3.053, 2.798], [0.041, 0.529, 1.122], [0.061, 6.88, 1.688], [7.782, 6.084, 3.908], [10.204, 3.784, 9.437], [10.46, 4.155, 4.134], [2.093, 1.329, 0.057], [5.23, 6.231, 5.148], [3.037, 0.208, 8.45], [4.75, 3.445, 4.878], [6.571, 9.07, 4.231], [5.657, 1.764, 10.307], [7.462, 10.241, 0.517], [2.18, 5.56, 2.583], [10.427, 6.924, 4.475], [4.436, 5.143, 7.944], [7.249, 7.348, 6.96], [0.963, 3.431, 1.138], [3.751, 8.001, 2.879], [5.174, 5.345, 2.443], [5.517, 10.679, 2.603], [3.977, 9.981, 10.769], [7.6, 4.745, 8.549], [9.117, 4.913, 1.468], [8.259, 1.791, 7.833], [6.66, 4.528, 0.246], [1.82, 9.144, 1.349], [1.919, 4.014, 5.458], [8.889, 1.112, 3.662], [6.194, 0.923, 5.424], [4.102, 2.111, 2.04], [9.204, 6.875, 9.642], [10.5, 9.207, 10.455], [9.884, 5.145, 6.823], [5.927, 10.289, 8.12], [7.476, 3.879, 5.573]], "Zn": [[2.208, 2.153, 1.949], [5.904, 6.312, 0.855], [7.441, 9.247, 7.356], [7.968, 3.356, 1.455], [4.352, 9.437, 8.992], [8.548, 8.758, 10.332], [3.706, 8.396, 1.005], [1.536, 1.341, 7.578], [4.667, 9.37, 3.851], [1.002, 10.46, 2.538], [5.521, 6.491, 7.097], [3.789, 6.143, 3.62], [8.635, 6.334, 7.848], [6.884, 9.163, 2.207], [4.949, 0.532, 0.906], [9.949, 8.874, 4.696], [6.861, 2.382, 6.577], [7.74, 10.66, 4.708], [8.608, 5.104, 10.358], [8.971, 5.001, 5.041], [3.229, 8.122, 6.06], [9.659, 0.251, 7.491], [0.986, 4.519, 8.671], [1.968, 0.173, 5.091], [9.027, 3.567, 7.852], [0.179, 4.828, 2.298], [6.927, 7.439, 5.011], [5.121, 3.647, 1.336], [2.552, 4.803, 0.854]], "Zr": [[1.482, 10.153, 10.323], [6.226, 4.647, 4.126], [0.837, 5.639, 5.653], [3.5, 3.589, 6.515], [10.793, 2.167, 10.608], [3.151, 6.588, 9.012]]}}, "run_times": ["melt and quench on the learned potential PET-MAD-S 1.6, 6 runs (99 to 104 atoms): 2,158 to 5,871 s each on 16 vCPUs (AMD EPYC, Intel Xeon).", "r²SCAN response to a field in our DFT code, 4 runs (99 to 104 atoms): 26 to 29 s each on one H100."]}